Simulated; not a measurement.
{"formula": "Ca2Ga2Sn2O9", "space_group": "Pbcn", "property": "Mössbauer parameters", "of": {"nucleus": "119Sn"}, "method": {"name": "r²SCAN", "program": "dft", "known_error": "In our tests its isomer shifts missed 27 measured ones by 0.12 mm/s on average, and its splittings were typically a quarter off, and too large for tin(II)."}, "notes": ["The parameters are for atoms at rest. Velocities are for the γ ray of 23.87 keV. The splitting has the sign of eQVzz, for the excited level's tabulated quadrupole moment Q of −132 mb (Stone, IAEA, INDC(NDS)-0833, 2021).", "The isomer shift is against CaSnO₃ or SnO₂, from the density at the nucleus by a straight line that is fitted to the measured shifts of 27 sites. How well it ranks similar crystals hasn't been tested.", "Spin–orbit coupling is left out, which can move the gradients at and beside Sn. In our tests it moved some heavy elements' by next to nothing, and Bi's in Bi₂Se₃ by over half.", "Where the asymmetry is near 1, the signs and Vzz's axis say little.", "The remaining notes are on the crystal's structure and ground state.", "The gap in r²SCAN is typically 20 to 30% too narrow, by our tests."], "structure": {"cell": {"a": 8.975, "b": 5.558, "c": 15.225}, "sites": [["Ca", "8d", 0.0693, 0.1359, 0.1481], ["Ga", "8d", 0.1525, 0.3101, 0.5262], ["Sn", "8d", 0.1557, 0.3636, 0.8324], ["O", "4c", 0, 0.4788, 0.25], ["O", "8d", 0.0237, 0.2143, 0.9251], ["O", "8d", 0.1582, 0.3115, 0.4048], ["O", "8d", 0.1679, 0.0348, 0.7722], ["O", "8d", 0.2232, 0.4159, 0.0768]], "relaxed_in": "r²SCAN", "starting_structure": "a guess, made by putting other elements into another crystal's structure, and relaxing or resizing it with learned potentials"}, "values": {"sites": {"Sn": {"isomer_shift_mm_per_s": 0.17, "quadrupole_splitting_mm_per_s": 0.76, "Vzz_1e21_V_per_m2": 7.99, "asymmetry": 0.99}}}, "ground_state": {"method": "r²SCAN", "program": "dft", "energy_above_hull_meV_per_atom": 0, "magnetic_order": "none"}, "notes_on_the_results": {"notes": ["At Sn the asymmetry is so near 1 that the quadrupole splitting and Vzz have no sign.", "By Löwdin's projections, Sn's valence shell holds 0.82 s and 1.45 p electrons, of which the p orbital along the axis of Vzz holds 0.48 electrons, and the two across it 0.49 each on average. These counts move charge from anions to cations, so they compare only between sites with like neighbours, and to about 0.03 electron. In our tests an imbalance of under 0.2 electron followed the gradient poorly. In a few test crystals an s electron was worth about +3.6 mm/s of shift, and a p electron −0.4."]}, "run_times": {"this_property": ["r²SCAN single point with electric field gradients (60 atoms, 60 k-points): 22 s on 16 vCPUs (AMD EPYC).", "r²SCAN single point (60 atoms, 60 k-points): 56 s on 16 vCPUs (Intel Xeon).", "Together these used 21 vCPU-minutes."]}}